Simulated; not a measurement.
{"formula": "FeSn2", "space_group": "I4/mcm", "property": "relaxed structure and formation energy", "method": {"name": "r²SCAN", "program": "dft", "known_error": "On magnetic metals in our tests, it missed measured formation enthalpies by 0.08 eV per atom and volumes by 2% on average."}, "notes": ["A learned potential took the relaxation's first steps, and DFT finished it. No distortion of lower symmetry was looked for, except any that an order of spins or orbitals brings, so the crystal may be unstable against one.", "The values with spin–orbit coupling rest on a further run, with no atom moved and the spins started along c. All the others leave it out.", "The hull is built from a list of measured and predicted phases of these elements, in the same method. Most of those were relaxed by a learned potential and then loosely by DFT, which in a few left the potential's cell as it was.", "In our tests the cohesive energies of 22 transition metals missed by 0.4 eV per atom on average, and a compound carries its elements' errors in proportion.", "The states at the Fermi level are averaged over about 0.1 eV.", "The formation energy is relative to ferromagnetic bcc Fe and grey Sn.", "Our list of phases has no other structure of this formula, so none was compared.", "r²SCAN puts the magnetic metals Cr, Fe and Co too low in energy beside many of their compounds, so one that has been made can seem unstable, most of all where that element is among its competing phases. In our tests, the formation energies of CoSb, Co₂P, Zr₂Co, HfCo₂, FeGe, FeSi and Cr₃Si lay about 0.1 to 0.2 eV per atom above measured ones, but those of Pt's alloys with Cr or Fe (CrPt₃, FePt, FePt₃ and Fe₃Pt) lay about as far below. r²SCAN puts grey tin, the reference for Sn, about 0.1 eV per atom too far below white tin, the metal (against the real difference in Mehl et al., arXiv:2010.07168). So a metal's formation energy can be about 0.1 eV too high for each Sn atom, as our fit to measured intermetallics also finds, with a wide scatter. That changes its energy above the hull only where elemental Sn is a competing phase.", "r²SCAN can give a metal moments that are too large, or that the real one lacks, and can choose the wrong order."], "structure": {"cell": {"a": 6.589, "c": 5.311}, "sites": [["Fe", "4a", 0, 0, 0.25], ["Sn", "8h", 0.1611, 0.6611, 0]], "relaxed_in": "r²SCAN", "before_relaxation": {"source": "a measured one from the Crystallography Open Database", "space_group": "I4/mcm", "cell": {"a": 6.533, "c": 5.32}, "sites": [["Fe", "4a", 0, 0, 0.25], ["Sn", "8h", 0.1611, 0.6611, 0]]}}, "values": {"formation_energy_eV_per_atom": 0.124, "energy_above_hull_meV_per_atom": 124, "cohesive_energy_eV_per_atom": 3.6, "band_gap_eV": 0.0, "states_at_fermi_level_per_eV_per_atom": 0.18, "unenhanced_sommerfeld_coefficient_mJ_per_K2_per_mol_of_atoms": 0.43, "density_g_per_cm3": 8.45, "volume_Å3_per_atom": 19.22, "magnetic_order": "antiferromagnetic", "kind_of_order_is_decided_in_this_method": true, "net_moment_μB_per_formula_unit": 0.0, "formation_energy_with_spin_orbit_eV_per_atom": 0.128, "band_gap_with_spin_orbit_eV": 0.0, "states_at_fermi_level_with_spin_orbit_per_eV_per_atom": 0.18, "dimensions_of_bonding": 3, "is_polar": false, "nearest_neighbours_Å": {"Fe–Fe": 2.66, "Fe–Sn": 2.81}, "neighbours": {"Fe": "2 Fe at 2.66 Å and 8 Sn at 2.81 Å", "Sn": "4 Fe at 2.81 Å and 11 Sn at 3.00 to 3.50 Å"}, "lowest_mixture_of_other_formulas": [{"formula": "Sn", "share_of_atoms": 0.667}, {"formula": "Fe", "share_of_atoms": 0.333}], "energy_above_that_mixture_meV_per_atom": 124}, "measured": ["Measured at 295 K: a = 6.533 Å and c = 5.320 Å (Armbrüster et al., Zeitschrift für Kristallographie - New Crystal Structures 222, 83, 2007; COD 8102963). The relaxed volume is 1.6% larger. In the measured cell, the relaxed fractional coordinates put every atom within 0.01 Å of its measured place.", "The measured magnetic order is antiferromagnetic, at 300 K, by neutron diffraction, on a powder (Iyengar et al., Journal of the Physical Society of Japan, 1962).", "The measured ordered moment of its Fe atoms is 1.7 μB, at 5 K (Venturini et al., Physical Review B, 1987).", "The measured Néel temperature is 384 K, by neutron diffraction, on a powder (Iyengar et al., Journal of the Physical Society of Japan, 1962).", "The measured isomer shift of its Sn atoms is 2.18 mm/s, against BaSnO₃, at room temperature, by Mössbauer spectroscopy, on a powder (quoted by Lippens et al., Mössbauer Spectroscopy: Applications in Chemistry and Materials Science, 2023).", "A real order can be non-collinear, or repeat over a longer distance than any of the few arrangements that are calculated.", "An ordered moment that is measured by neutrons includes the orbital part, and in an antiferromagnet is lowered by zero-point fluctuations of the spins, while a calculated one is the spin within a sphere.", "Measured: volume 18.97 Å³/atom (diffraction).", "Measured: volume 18.92 Å³/atom (295 K, diffraction)."], "notes_on_the_results": {"notes": ["The relaxed crystal is itself among the listed phases, one from the Materials Project, and the Materials Project or the COD lists a sample in its space group.", "Its electrons could fill whole bands, but these overlap the next by at least 0.88 eV."]}, "run_times": {"relaxation_and_ground_state": ["r²SCAN single point, 8 runs: from 6 s (6 atoms, 360 k-points, light settings) to 46 s (12 atoms, 180 k-points, spin-polarised, light settings) on 4 vCPUs, summing to 3.0 min.", "r²SCAN single point, 7 runs (spin-polarised): from 7 s (12 atoms, 180 k-points, light settings) to 29 s (24 atoms, 128 k-points, light settings) on 16 vCPUs (AMD EPYC), summing to 2.1 min.", "r²SCAN relaxation, 4 runs (spin-polarised): from 29 s (6 atoms, 7×7×7 k-mesh, 6 steps) to 1.9 min (24 atoms, 96 k-points, 6 steps) on 16 vCPUs, summing to 4.1 min.", "r²SCAN single point with band energies (12 atoms, 384 k-points, bands at 118 k-points, spin-polarised): 22 s on 16 vCPUs (AMD EPYC).", "r²SCAN single point with density of states (12 atoms, 108 k-points, 864-point k-mesh for the density of states, spin-polarised): 10 s on 16 vCPUs (AMD EPYC).", "r²SCAN+SOC single point with density of states (12 atoms, 108 k-points, 864-point k-mesh for the density of states): 4.3 min on 16 vCPUs (AMD EPYC).", "Together these used 3.1 vCPU-hours."]}}